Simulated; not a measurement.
{"material": "amorphous Sb₂₂Te₄₀Se₃₈", "nominal_atomic_percent": {"Sb": 22.0, "Se": 38.0, "Te": 40.0}, "how_its_cells_were_made": "A learned potential (a NEP) cooled 6 melts of about 100 atoms (starting temperature 1200 K) at 0.7 K/ps, under 0.3 GPa, and another, PET-MAD, annealed them. VASP, in r²SCAN+rVV10 without spin, then relaxed each glass's atoms and volume at 0 K. The melts were cooled under a load, which was chosen to bring six trial glasses near their measured densities. So fast a quench leaves more disorder than a real glass has, and the composition may really crystallise or unmix.", "cells": 6, "density": {"method": "The volume that VASP's r²SCAN+rVV10 gave after the learned potential's quench.", "known_error": "It was about 4% under the measured density in 32 chalcogenide glasses and films.", "g_per_cm3": 5.47}, "thermal_conductivity": {"method": "Calculated by the harmonic theory of Allen and Feldman, in r²SCAN+rVV10 without spin, by our plane-wave PAW DFT code. That relaxed each cell's atoms again at its volume, to 0.003 eV/Å, and found its force constants by perturbation theory, at 300 eV and Γ. They were interpolated to 4×4×4 wavevectors, with the long-ranged forces of the Born charges. Those forces are left out in cells 1, 2, 3, 4 and 6, where the filled and empty levels at that k-point, which may be a defect's, lie within 0.5 eV, and the levels there are smeared by 0.05 eV. A mode's diffusivity sums its couplings to the others by the heat flux, and we gave that sum's delta function a Gaussian's standard deviation of 0.28 to 0.3 meV, which is four spacings of the lower half of the modes. The modes have Bose–Einstein statistics, and the structure is frozen at every temperature. Anharmonicity, the long free paths of sound waves, any electrons' heat and a film's interfaces are left out.", "known_error": "It usually reads low, and it failed its check on changes. For about 35 chalcogenide glasses and films at room temperature, it gave a median of about 0.75 of the measured value, and 0.6 to 1.15 for eight in ten. Most bulk selenides read about 0.7, as did Ge₂Sb₂Te₅, the best-measured film, while one laboratory's films and two Te-rich glasses mostly read high. It followed the changes among bulk Ge–Ga–Se glasses, but among like tellurides it did worse than assuming none. Other temperatures are unchecked, and many such glasses soften or crystallise below 600 K.", "numerical_tests": "In tests on about ten chalcogenide cells, another k-point moved the value at 300 K by up to 4%, and the recommended 500 eV by about 1% at most. Leaving out the Born charges' forces lowered it by 2 to 6%. VASP's force constants, with our own sum, gave 7% more in one cell. Twice the atoms moved GeSe₂'s by −1 ± 3%.", "cautions": ["Some of these results are doubtful; see the notes after them."], "at_300_k_w_per_m_k": 0.156, "its_standard_error_over_the_cells": 0.003, "by_cell_at_300_k_w_per_m_k": {"1": 0.161, "2": 0.154, "3": 0.15, "4": 0.168, "5": 0.149, "6": 0.157}, "thermal_diffusivity_at_300_k_mm2_per_s": 0.127, "by_temperature_w_per_m_k": {"100 K": 0.146, "150 K": 0.152, "200 K": 0.155, "250 K": 0.156, "300 K": 0.156, "400 K": 0.157, "500 K": 0.157, "600 K": 0.158}, "notes_on_the_results": {"cautions": ["In cells 1 and 4, some interpolated modes away from Γ are imaginary, and are left out.", "In cell 4, halving or doubling the Gaussian changes the value at 300 K by 25%.", "In cell 4, halving or doubling the Gaussian changes the value at 100 K by 27%."]}}, "minimum_thermal_conductivity": {"method": "Cahill and Pohl's formula, for comparison, with the speeds of sound from Voigt's averages of VASP's r²SCAN+rVV10 elastic constants. For those a learned potential proposed how the ions follow a strain.", "known_error": "It reads high. For about 35 chalcogenides, the value at 300 K was a median 1.3 times the measured one, and 1.1 to 2.1 for eight in ten. Such cells' Young's moduli average about 14% under the measured ones, so the speeds are probably a little low.", "longitudinal_and_transverse_speeds_km_per_s": [2.21, 1.19], "at_300_k_w_per_m_k": 0.25, "at_high_temperature_w_per_m_k": 0.25}, "thermodynamics": {"method": "Our harmonic sums over the same r²SCAN+rVV10 modes of our DFT code, at constant volume.", "known_error": "They weren't checked against measurements. They leave out anharmonicity, expansion, the glass transition and the configurational entropy.", "heat_capacity_j_per_g_k": {"100 K": 0.187, "150 K": 0.209, "200 K": 0.218, "250 K": 0.223, "300 K": 0.225, "400 K": 0.228, "500 K": 0.229, "600 K": 0.23}, "vibrational_entropy_at_300_k_j_per_k_and_mole_of_atoms": 48.2, "zero_point_energy_mev_per_atom": 19.2}, "vibrations": {"method": "Our sums over the same harmonic r²SCAN+rVV10 modes and Allen–Feldman diffusivities of our DFT code, with the cells pooled. A participation ratio is 1 where all atoms share a mode's energy equally.", "known_error": "They weren't checked against measurements. In four cells of various glasses, VASP's wavenumbers agreed within about 5 cm⁻¹ (root mean square). So small a cell describes the lowest band poorly, and overstates a localised mode's participation ratio.", "columns": ["per cent of the modes", "their mean diffusivity in mm²/s", "per cent of the conductivity at 300 K", "their mean participation ratio at Γ", "per cent of the infrared intensity at Γ, by the Born charges of cell 5"], "by_wavenumber_per_cm": {"0 to 20": [3.6, 0.476, 13.7, 0.44, 0.4], "20 to 40": [11.9, 0.271, 26.0, 0.49, 3.2], "40 to 60": [15.3, 0.19, 23.4, 0.48, 6.7], "60 to 80": [14.5, 0.134, 15.5, 0.44, 8.3], "80 to 100": [11.2, 0.097, 8.7, 0.36, 11.7], "100 to 120": [7.0, 0.062, 3.4, 0.23, 8.1], "120 to 140": [6.0, 0.046, 2.2, 0.16, 14.1], "140 to 160": [7.5, 0.039, 2.2, 0.18, 8.6], "160 to 180": [7.9, 0.04, 2.4, 0.17, 17.4], "180 to 200": [6.7, 0.029, 1.5, 0.14, 11.1], "200 to 220": [6.4, 0.016, 0.8, 0.1, 7.2], "220 to 240": [1.8, 0.007, 0.1, 0.05, 3.1], "240 to 260": [0.1, 0.0, 0.0, 0.02, 0.0], "260 to 280": [0.2, 0.0, 0.0, 0.02, 0.0]}}, "run_times": ["r²SCAN+rVV10 relaxation, perturbation theory and Allen–Feldman sums in our DFT code, 5 runs (100 atoms): 2,800 to 3,043 s each on 16 vCPUs (AMD EPYC).", "r²SCAN+rVV10 relaxation, perturbation theory with a field and Allen–Feldman sums in our DFT code (100 atoms): 3,065 s on 16 vCPUs (AMD EPYC)."]}